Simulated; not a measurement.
{"series": "Br on F's site in different crystals", "what_changes": "the host, in order of its band gap", "about": "These values are gathered from the members' own records, and the series may have further members that aren't given here. A pair of members is compared in the methods that have both. The methods disagree on it if two put it in opposite orders, each by more than any stated margin, and it's otherwise too close to tell if one is within that margin. Signs are counted likewise. A percentage is null where the mean size is within the margin. Agreement between methods doesn't show that they're right.", "quantities": [{"quantity": "the donor level, at which it stops being positive, in eV below the conduction-band bottom", "methods_and_checks": ["Each member is one guest atom in a supercell at one k-point, corrected for the cell's size, and usually by a larger cell in r²SCAN, which in narrow gaps has four. With VASP its structures were searched for in PBEsol and relaxed in r²SCAN, with rVV10 where that is named. The hybrids HSE06 and DD-RSH-CAM, in our DFT code, start mainly from those and from each other's, and r²SCAN's levels are set against HSE06's band edges, so the three aren't independent. Spin–orbit coupling is left out. Where an element has several sites, members may be on different ones. A value that isn't settled is left out, and the members' own records have further doubts. On 104 measured levels r²SCAN was 14% of the gap off on average, which passed our mark. It missed on 3d metals on a site and in Ge. On 105 measured levels HSE06 was 13% of the gap off on average, which passed our mark. It missed on 3d metals on a site, on interstitials and in Ge. On 98 measured levels DD-RSH-CAM was 16% of the gap off on average, which passed our mark. It missed on 3d metals on a site, on interstitials, in Ge, on single acceptors, on interstitial hydrogen and on 3d metals. The tests of the method as it's run here weren't blind: the calculation, and our rules for which values count, were refined after results on those cases had been seen, though nothing was fitted to them. In earlier blind tests against measurement, all three passed our mark on hydrogen and missed it on single donors, and r²SCAN passed it on 3d metals and missed it on single acceptors. A level in the gap is never negative, so the tally of signs says nothing here."], "members": [{"member": "YOF (R-3m)", "note": "It is (+2/0) in HSE06. It rests on a trapped carrier's orbital in r²SCAN.", "r²SCAN": 5.32, "HSE06": 5.58, "DD-RSH-CAM": 6.29}, {"member": "CaF2 (Fm-3m)", "note": "It is (+2/0) in HSE06 and DD-RSH-CAM.", "r²SCAN": 7.24, "HSE06": 7.15, "DD-RSH-CAM": 8.51}, {"member": "MgF2 (P4_2/mnm)", "r²SCAN": 7.11, "HSE06": 7.15, "DD-RSH-CAM": 8.8}, {"member": "YF3 (Pnma)", "note": "It has no larger supercell.", "r²SCAN": 7.57, "HSE06": 7.61, "DD-RSH-CAM": 8.76}, {"member": "AlF3 (R-3c)", "note": "It isn't settled in DD-RSH-CAM. It has no larger supercell.", "r²SCAN": 7.18, "HSE06": 7.27}], "agreement": {"margin": 0.05, "all methods": {"on_each_member's_sign": {"agree": 5, "disagree": 0}, "on_each_pair's_order": {"agree": 7, "disagree": 2, "too_close_to_tell": 1}}, "HSE06 against r²SCAN": {"on_each_member's_sign": {"agree": 5, "disagree": 0}, "on_each_pair's_order": {"agree": 8, "disagree": 1, "too_close_to_tell": 1}, "mean_difference": 0.068, "mean_absolute_difference_as_percent_of_the_mean_size": 1.5, "mean_absolute_difference_in_changes_between_members_as_percent_of_their_mean_size": 16.2}, "DD-RSH-CAM against r²SCAN": {"on_each_member's_sign": {"agree": 4, "disagree": 0}, "on_each_pair's_order": {"agree": 4, "disagree": 1, "too_close_to_tell": 1}, "mean_difference": 1.28, "mean_absolute_difference_as_percent_of_the_mean_size": 18.8, "mean_absolute_difference_in_changes_between_members_as_percent_of_their_mean_size": 32.6}}}, {"quantity": "the acceptor level, at which it turns negative, in eV above the valence-band top", "methods_and_checks": ["Each member is one guest atom in a supercell at one k-point, corrected for the cell's size, and usually by a larger cell in r²SCAN, which in narrow gaps has four. With VASP its structures were searched for in PBEsol and relaxed in r²SCAN, with rVV10 where that is named. The hybrids HSE06 and DD-RSH-CAM, in our DFT code, start mainly from those and from each other's, and r²SCAN's levels are set against HSE06's band edges, so the three aren't independent. Spin–orbit coupling is left out. Where an element has several sites, members may be on different ones. A value that isn't settled is left out, and the members' own records have further doubts. On 104 measured levels r²SCAN was 14% of the gap off on average, which passed our mark. It missed on 3d metals on a site and in Ge. On 105 measured levels HSE06 was 13% of the gap off on average, which passed our mark. It missed on 3d metals on a site, on interstitials and in Ge. On 98 measured levels DD-RSH-CAM was 16% of the gap off on average, which passed our mark. It missed on 3d metals on a site, on interstitials, in Ge, on single acceptors, on interstitial hydrogen and on 3d metals. The tests of the method as it's run here weren't blind: the calculation, and our rules for which values count, were refined after results on those cases had been seen, though nothing was fitted to them. In earlier blind tests against measurement, all three passed our mark on hydrogen and missed it on single donors, and r²SCAN passed it on 3d metals and missed it on single acceptors. A level in the gap is never negative, so the tally of signs says nothing here."], "members": [{"member": "YOF (R-3m)", "note": "None is counted, though there may be one, in r²SCAN. It isn't settled in HSE06 and DD-RSH-CAM."}, {"member": "CaF2 (Fm-3m)", "note": "It isn't settled in HSE06.", "r²SCAN": 9.39, "DD-RSH-CAM": 12.44}, {"member": "MgF2 (P4_2/mnm)", "note": "None was found in r²SCAN and HSE06. None is counted, though there may be one, in DD-RSH-CAM."}, {"member": "YF3 (Pnma)", "note": "It is (0/−3) in r²SCAN. It is (0/−2) in HSE06 and DD-RSH-CAM. It has no larger supercell.", "r²SCAN": 9.43, "HSE06": 9.49, "DD-RSH-CAM": 11.94}, {"member": "AlF3 (R-3c)", "note": "None was found in r²SCAN and HSE06. It isn't settled in DD-RSH-CAM. It has no larger supercell."}], "agreement": {"margin": 0.05, "all methods": {"on_each_member's_sign": {"agree": 2, "disagree": 0}, "on_each_pair's_order": {"agree": 0, "disagree": 0, "too_close_to_tell": 1}}, "DD-RSH-CAM against r²SCAN": {"on_each_member's_sign": {"agree": 2, "disagree": 0}, "on_each_pair's_order": {"agree": 0, "disagree": 0, "too_close_to_tell": 1}, "mean_difference": 2.78, "mean_absolute_difference_as_percent_of_the_mean_size": 29.5, "mean_absolute_difference_in_changes_between_members_as_percent_of_their_mean_size": null}}}, {"quantity": "formation energy from the elements at 0 K, with the Fermi level in mid-gap, in eV", "methods_and_checks": ["The guest comes from its element at 0 K, and any atom that it replaces returns to its own, so no compound limits their chemical potentials. The Fermi level is in the middle of HSE06's gap, and each method has its own lowest charge there. The elements have r²SCAN's structures and magnetic orders in each method, but for weak moments and moves worth under 0.05 eV, and any change that r²SCAN found in a larger supercell is added in each. Unless it's noted otherwise, the r²SCAN and rev-vdW-DF2 values are VASP's, shifted by our DFT code's difference from it on single points in r²SCAN. The HSE06 value comes from the same code and supercells as its levels, with no dispersion forces. The rev-vdW-DF2 value comes from single points in VASP on r²SCAN's structures and spins, at each charge within 0.5 eV of the lowest in r²SCAN. HSE06's and rev-vdW-DF2's formation energies haven't been checked against measurements."], "members": [{"member": "YOF (R-3m)", "r²SCAN": 6.16, "HSE06": 5.91, "rev-vdW-DF2": 5.99}, {"member": "CaF2 (Fm-3m)", "r²SCAN": 5.27, "HSE06": 5.24, "rev-vdW-DF2": 5.22}, {"member": "MgF2 (P4_2/mnm)", "r²SCAN": 5.57, "HSE06": 5.55, "rev-vdW-DF2": 5.7}, {"member": "YF3 (Pnma)", "note": "It has no larger supercell.", "r²SCAN": 5.32, "HSE06": 5.26, "rev-vdW-DF2": 5.29}, {"member": "AlF3 (R-3c)", "note": "It has no larger supercell.", "r²SCAN": 5.83, "HSE06": 5.82, "rev-vdW-DF2": 5.66}], "agreement": {"margin": 0.1, "all methods": {"on_each_member's_sign": {"agree": 5, "disagree": 0}, "on_each_pair's_order": {"agree": 7, "disagree": 0, "too_close_to_tell": 3}}, "HSE06 against r²SCAN": {"on_each_member's_sign": {"agree": 5, "disagree": 0}, "on_each_pair's_order": {"agree": 8, "disagree": 0, "too_close_to_tell": 2}, "mean_difference": -0.074, "mean_absolute_difference_as_percent_of_the_mean_size": 1.3, "mean_absolute_difference_in_changes_between_members_as_percent_of_their_mean_size": 22.7}, "rev-vdW-DF2 against r²SCAN": {"on_each_member's_sign": {"agree": 5, "disagree": 0}, "on_each_pair's_order": {"agree": 8, "disagree": 0, "too_close_to_tell": 2}, "mean_difference": -0.058, "mean_absolute_difference_as_percent_of_the_mean_size": 2.0, "mean_absolute_difference_in_changes_between_members_as_percent_of_their_mean_size": 32.3}}}]}